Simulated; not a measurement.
{"material": "amorphous SiO₂/largely crystalline HfO₂ with an oxide layer of 75% Ba and 25% Cs", "family": "dipole layers between amorphous silica and largely crystalline hafnia", "design": {"dopant": "Ba", "codopant": "Cs", "share": 25}, "added_cations_1e14_per_cm2": {"Ba": 5.44, "Cs": 1.81}, "method": "Learned potentials made this structure. NEP89 quenched the two films, and PET-MAD relaxed them, and then, with every mass set to 25 u, melted the middle of the stack at 5000 K, held it at 3200 K for 4.5 ps, cooled it to 1400 K in 9 ps and then to 100 K, and relaxed it. r²SCAN at 500 eV (PAW, Γ point, dipole correction) then relaxed it for up to 12 steps, towards 0.12 eV/Å. Atoms tagged 0 stayed where the potentials put them, and those tagged 2 moved as one body. The undoped stacks' and crystalline oxides' values were calculated beforehand in the DFT code, with the same PAW files. A threshold shift is the vacuum step of a blank, which is the same stack with a layer of HfO₂, less this stack's.", "check_against_measurements": "This method missed its check: for six elements, differences between mean shifts were 0.32 V off, where 0.25 was allowed and predicting no change gives 0.44. That supports a large change's direction, and not its size. The other quantities are unchecked. No measured shift was compared for Ba. No measured shift was compared for Cs.", "limits": "There is no silicon channel, gate metal or fixed charge, and the layer was put at the interface by hand. The potentials have no explicit long-range electrostatics. PET-MAD's energies favour large dipoles more than r²SCAN's do, so it probably exaggerates differences between layers. The slab's free faces can set its gap. The melt's height is fixed by an assumed volume for each oxide, which the added thickness mostly repeats.", "note": "This is one small glass. Its step scatters from glass to glass by 0.6 to 1.2 V, depending on the layer, so only the mean of many is a prediction. A state's shares are as the DFT code divides it among the atoms, and another division would give other shares.", "zero_of_the_shifts": "The blank only adds HfO₂ to HfO₂, which should shift nothing, yet its vacuum step lies 0.26 ± 0.05 V from that of the stack with no layer, for an unknown cause. So the zero of these shifts is unsure by about that much, and those from the blank were mostly more negative than the measured ones.", "threshold_shift_of_all_cells_V": {"mean": -1.542, "standard_error": 0.089, "cells": 127, "mean_from_the_stack_with_no_layer": -1.273}, "r2SCAN": {"vacuum_step_hafnia_less_silica_eV": 1.177, "slab_gap_eV": 3.174, "highest_filled_state_shares": {"O": 0.95, "Si": 0.0, "Hf": 0.04, "Cs": 0.0, "Ba": 0.01}, "lowest_empty_state_shares": {"O": 0.69, "Si": 0.23, "Hf": 0.0, "Cs": 0.0, "Ba": 0.08}, "threshold_shift_V": -1.951, "largest_force_left_eV_per_angstrom": 0.1, "dopants": {"Ba": {"effective_coordination_number": 5.45, "oxygen_bond_angstrom": 2.669, "share_of_its_oxygens_on_Si": 0.5, "share_of_its_oxygens_on_Hf": 0.57}, "Cs": {"effective_coordination_number": 4.69, "oxygen_bond_angstrom": 3.063, "share_of_its_oxygens_on_Si": 0.5, "share_of_its_oxygens_on_Hf": 0.5}}, "Si_O_Si_bridges": 44, "oxygens_on_one_Si": 8, "O_O_bonds": 0}, "structure_from_the_learned_potentials": {"cell_angstrom": [10.5, 10.5, 30.0], "elements": "O O O O O O Si O O O O Si O Si O O O O O O Si Si O O O Si O O Si Si O O Si O O O Si Si O O O Si O Si O Si O O O O O Si Si Si O O Si Si O Si O Si O Si O O O Si O O O Si O O O Hf O O O Hf Hf Hf O O O Hf Hf O O O O O O O O O O O Hf O O Hf O Hf O Hf O O Hf Hf O O Hf O O Hf Hf Hf O O O O O Hf Hf Hf O O O O O O Hf O O O Hf Hf O O Hf Hf O O O Cs O Cs Ba O Ba Ba Ba O O Ba O O Ba", "tags": "100011010110110101000100011010111101001101001011100110001101101100100010121122221211212212122221111112212112212121122112222121111212211211122212111111111111111", "positions_angstrom": [[0.126, 4.583, 13.208], [0.661, 9.747, 8.248], [6.392, 0.08, 5.983], [7.056, 6.276, 7.872], [9.437, 1.237, 11.993], [6.589, 4.332, 9.661], [3.548, 4.322, 8.494], [3.913, 3.941, 15.002], [1.014, 5.761, 5.625], [1.064, 6.905, 12.488], [5.153, 9.406, 10.554], [2.032, 4.522, 5.924], [4.444, 6.414, 12.15], [6.645, 9.409, 10.088], [0.21, 8.219, 6.13], [8.747, 2.121, 9.538], [8.786, 9.761, 6.972], [3.706, 5.324, 9.79], [6.623, 9.384, 8.397], [3.448, 2.837, 9.142], [7.683, 5.137, 8.803], [5.172, 6.921, 13.573], [4.848, 4.446, 7.525], [6.923, 8.059, 6.047], [3.56, 4.6, 5.272], [10.241, 6.323, 9.611], [5.013, 3.912, 11.655], [0.083, 6.417, 8.036], [1.667, 9.902, 9.534], [8.781, 2.547, 7.997], [7.344, 7.977, 10.565], [2.504, 4.651, 12.109], [5.168, 4.661, 15.643], [6.45, 3.872, 16.239], [0.452, 0.403, 5.869], [1.217, 0.934, 13.327], [10.4, 6.648, 6.426], [6.131, 1.59, 6.55], [0.634, 5.282, 10.475], [8.978, 7.219, 12.567], [1.228, 3.154, 5.475], [0.984, 5.268, 12.096], [7.602, 1.926, 7.109], [0.953, 1.858, 6.436], [10.207, 7.762, 10.343], [5.069, 4.354, 5.918], [8.728, 5.785, 9.811], [7.463, 0.185, 10.664], [7.332, 2.73, 11.654], [2.431, 1.623, 7.045], [10.278, 2.245, 7.49], [0.382, 0.435, 12.115], [8.258, 1.557, 10.961], [3.51, 1.493, 8.237], [5.62, 2.829, 5.598], [5.017, 1.381, 7.703], [7.491, 7.108, 11.931], [6.577, 4.106, 11.271], [8.871, 6.285, 5.94], [3.89, 5.073, 11.45], [1.014, 0.42, 10.615], [7.275, 6.494, 6.281], [7.171, 5.475, 11.922], [10.363, 7.867, 11.956], [2.263, 4.556, 7.536], [8.531, 4.134, 7.865], [10.403, 9.375, 12.461], [10.399, 9.663, 6.802], [6.222, 5.468, 5.526], [3.064, 0.186, 9.046], [2.176, 8.514, 10.06], [7.186, 9.444, 6.862], [7.404, 6.785, 21.117], [3.954, 10.308, 24.716], [9.444, 9.484, 19.267], [9.816, 8.335, 17.397], [9.19, 2.661, 22.714], [7.45, 7.868, 24.67], [7.456, 10.31, 24.719], [5.701, 3.909, 24.298], [7.311, 0.375, 19.119], [7.453, 1.25, 23.194], [4.02, 9.144, 20.826], [7.459, 1.402, 21.013], [3.952, 2.615, 24.666], [2.284, 7.914, 20.582], [3.956, 6.495, 23.193], [9.203, 0.131, 22.905], [8.348, 8.364, 16.193], [3.951, 5.058, 24.724], [1.728, 9.725, 19.911], [2.196, 2.655, 22.713], [0.456, 5.055, 24.728], [9.198, 7.909, 22.713], [5.705, 0.132, 22.901], [0.245, 6.722, 16.634], [6.451, 2.238, 18.763], [3.89, 6.583, 21.013], [0.411, 0.498, 19.026], [5.476, 7.138, 18.815], [2.225, 1.366, 18.646], [5.706, 9.16, 24.291], [5.699, 2.658, 22.71], [5.908, 3.025, 20.517], [7.451, 5.06, 24.728], [9.126, 2.865, 20.61], [4.224, 7.792, 14.483], [0.446, 2.613, 24.669], [9.2, 3.91, 24.303], [5.684, 7.948, 20.586], [5.705, 5.379, 22.909], [10.344, 4.294, 19.972], [7.453, 6.498, 23.198], [5.342, 10.215, 18.69], [4.566, 5.758, 16.73], [2.207, 9.157, 24.291], [0.457, 6.492, 23.196], [8.99, 7.892, 20.574], [9.278, 4.19, 17.284], [2.212, 7.904, 22.706], [7.446, 2.616, 24.671], [3.96, 7.866, 24.664], [9.205, 5.383, 22.916], [3.925, 5.83, 18.642], [3.953, 1.246, 23.191], [7.876, 2.641, 17.095], [0.433, 7.108, 21.042], [0.26, 10.11, 17.114], [4.581, 4.244, 19.671], [0.462, 7.863, 24.663], [7.251, 9.179, 20.332], [2.205, 5.377, 22.906], [9.204, 9.161, 24.296], [8.674, 2.437, 15.345], [0.253, 1.48, 20.946], [0.454, 10.304, 24.722], [0.045, 5.32, 18.244], [3.645, 0.218, 19.613], [9.15, 1.785, 18.827], [2.201, 0.129, 22.902], [0.452, 1.245, 23.196], [2.202, 3.908, 24.299], [4.169, 1.559, 20.947], [5.706, 7.907, 22.706], [7.531, 4.052, 20.697], [4.061, 0.853, 12.494], [7.617, 0.543, 17.123], [1.682, 2.321, 15.823], [2.214, 3.447, 20.373], [9.33, 6.905, 18.848], [4.151, 7.9, 8.938], [8.677, 5.052, 14.791], [2.286, 6.096, 15.247], [5.839, 5.681, 14.445], [6.493, 7.738, 13.041], [5.845, 8.441, 16.655], [2.58, 7.323, 18.73], [2.012, 4.846, 18.05], [9.141, 0.126, 14.918]]}, "structure_after_r2SCAN": {"cell_angstrom": [10.5, 10.5, 30.0], "elements": "O O O O O O Si O O O O Si O Si O O O O O O Si Si O O O Si O O Si Si O O Si O O O Si Si O O O Si O Si O Si O O O O O Si Si Si O O Si Si O Si O Si O Si O O O Si O O O Si O O O Hf O O O Hf Hf Hf O O O Hf Hf O O O O O O O O O O O Hf O O Hf O Hf O Hf O O Hf Hf O O Hf O O Hf Hf Hf O O O O O Hf Hf Hf O O O O O O Hf O O O Hf Hf O O Hf Hf O O O Cs O Cs Ba O Ba Ba Ba O O Ba O O Ba", "tags": "100011010110110101000100011010111101001101001011100110001101101100100010121122221211212212122221111112212112212121122112222121111212211211122212111111111111111", "positions_angstrom": [[0.018, 4.621, 13.16], [0.661, 9.747, 8.248], [6.392, 0.08, 5.983], [7.056, 6.276, 7.872], [9.481, 1.373, 12.028], [6.563, 4.362, 9.654], [3.548, 4.322, 8.494], [3.644, 3.757, 14.733], [1.014, 5.761, 5.625], [0.95, 6.949, 12.464], [5.216, 9.718, 10.608], [2.032, 4.522, 5.924], [4.385, 6.5, 11.963], [6.675, 9.496, 10.099], [0.21, 8.219, 6.13], [8.748, 2.165, 9.542], [8.786, 9.761, 6.972], [3.648, 5.318, 9.772], [6.623, 9.384, 8.397], [3.448, 2.837, 9.142], [7.683, 5.137, 8.803], [4.965, 6.935, 13.488], [4.848, 4.446, 7.525], [6.923, 8.059, 6.047], [3.56, 4.6, 5.272], [10.212, 6.358, 9.607], [4.964, 3.95, 11.642], [0.083, 6.417, 8.036], [1.643, 9.956, 9.544], [8.781, 2.547, 7.997], [7.163, 7.962, 10.559], [2.442, 4.725, 12.117], [4.813, 4.543, 15.45], [6.109, 3.791, 16.046], [0.452, 0.403, 5.869], [1.361, 0.982, 13.196], [10.4, 6.648, 6.426], [6.131, 1.59, 6.55], [0.624, 5.327, 10.447], [8.868, 7.363, 12.54], [1.228, 3.154, 5.475], [0.908, 5.311, 12.077], [7.602, 1.926, 7.109], [0.953, 1.858, 6.436], [10.13, 7.807, 10.311], [5.069, 4.354, 5.918], [8.712, 5.794, 9.813], [7.683, 0.132, 10.657], [7.278, 2.727, 11.614], [2.431, 1.623, 7.045], [10.278, 2.245, 7.49], [0.406, 0.512, 12.077], [8.3, 1.596, 10.976], [3.51, 1.493, 8.237], [5.62, 2.829, 5.598], [5.017, 1.381, 7.703], [7.378, 7.139, 11.953], [6.534, 4.124, 11.263], [8.871, 6.285, 5.94], [3.823, 5.087, 11.424], [0.913, 0.508, 10.525], [7.275, 6.494, 6.281], [7.14, 5.488, 11.926], [10.284, 7.947, 11.926], [2.263, 4.556, 7.536], [8.531, 4.134, 7.865], [10.373, 9.46, 12.411], [10.399, 9.663, 6.802], [6.222, 5.468, 5.526], [3.064, 0.186, 9.046], [2.105, 8.586, 10.155], [7.186, 9.444, 6.862], [6.914, 6.606, 20.884], [3.449, 10.112, 24.489], [8.994, 9.282, 19.056], [9.377, 8.135, 17.202], [8.686, 2.466, 22.488], [6.946, 7.672, 24.444], [6.951, 10.115, 24.492], [5.197, 3.713, 24.072], [6.8, 0.222, 18.874], [6.948, 1.055, 22.967], [3.55, 8.953, 20.553], [6.958, 1.196, 20.763], [3.447, 2.419, 24.439], [1.784, 7.737, 20.355], [3.452, 6.299, 22.966], [8.699, -0.065, 22.678], [7.93, 8.187, 15.985], [3.446, 4.862, 24.497], [1.236, 9.543, 19.689], [1.692, 2.459, 22.487], [-0.048, 4.859, 24.502], [8.694, 7.713, 22.486], [5.201, -0.064, 22.675], [-0.24, 6.5, 16.4], [6.005, 2.117, 18.517], [3.379, 6.381, 20.748], [-0.079, 0.313, 18.825], [4.972, 6.97, 18.587], [1.714, 1.194, 18.425], [5.201, 8.964, 24.064], [5.194, 2.463, 22.484], [5.423, 2.834, 20.303], [6.947, 4.864, 24.501], [8.631, 2.675, 20.402], [3.953, 7.782, 14.338], [-0.058, 2.417, 24.442], [8.696, 3.714, 24.076], [5.198, 7.726, 20.381], [5.2, 5.184, 22.682], [9.87, 4.091, 19.772], [6.948, 6.302, 22.972], [4.818, 10.155, 18.388], [4.127, 5.564, 16.547], [1.702, 8.961, 24.064], [-0.048, 6.296, 22.969], [8.501, 7.698, 20.344], [8.906, 3.969, 17.08], [1.708, 7.708, 22.48], [6.941, 2.421, 24.444], [3.456, 7.67, 24.437], [8.7, 5.187, 22.689], [3.443, 5.652, 18.474], [3.448, 1.05, 22.964], [7.456, 2.467, 16.88], [-0.064, 6.918, 20.799], [-0.212, 9.915, 16.877], [4.098, 4.055, 19.472], [-0.043, 7.667, 24.436], [6.719, 8.958, 19.959], [1.7, 5.181, 22.679], [8.699, 8.966, 24.069], [8.231, 2.266, 15.107], [-0.249, 1.285, 20.716], [-0.05, 10.108, 24.495], [-0.396, 5.133, 18.073], [3.144, 0.04, 19.38], [8.657, 1.592, 18.594], [1.697, -0.067, 22.676], [-0.052, 1.049, 22.969], [1.698, 3.713, 24.072], [3.68, 1.371, 20.706], [5.201, 7.712, 22.48], [7.041, 3.853, 20.527], [4.152, 1.176, 12.958], [7.128, 0.373, 16.863], [1.266, 2.303, 15.709], [1.74, 3.242, 20.167], [8.852, 6.7, 18.626], [4.183, 7.946, 9.281], [8.398, 4.942, 14.703], [1.935, 6.063, 15.197], [5.508, 5.624, 14.309], [6.354, 7.723, 13.064], [5.439, 8.35, 16.535], [2.047, 7.128, 18.49], [1.561, 4.659, 17.838], [8.701, -0.075, 14.746]]}, "run_times": ["melt and quench of 2 cells with the learned potential PET-MAD, 64 runs (159 atoms): 1,975 to 6,452 s each on 4 vCPUs (AMD EPYC, Intel Xeon).", "r²SCAN relaxation, 127 runs (159 atoms): 155 to 1,009 s each on 16 vCPUs (AMD EPYC, Intel Xeon).", "HSE06 single point, 4 runs (159 atoms): 439 to 896 s each on 16 vCPUs (AMD EPYC, Intel Xeon).", "r²SCAN relaxation (159 atoms): 468 s on 16 vCPUs (AMD EPYC)."]}